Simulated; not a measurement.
{"material": "WRh₃ on InGaP₂(001)", "family": "metallic compounds on III–V and II–VI semiconductors", "design": {"semiconductor": "InGaP2", "face": "(001)", "contact": "WRh3"}, "name": "WRh₃ on InGaP₂(001)", "semiconductor": "InGaP2", "semiconductor_face": "(001)", "contact": "WRh3", "contact_structure": "relaxed from COD 1523678", "contact_space_group": "P6_3/mmc", "spin": "none, so any magnetic order is left out", "terminating_element": null, "segregated_element": null, "method": "Periodic cells of alternating semiconductor and contact, each with two interfaces and its own orientation of the contact, which takes the strain. The learned potential PET-MAD chose each cell's endings and arrangement. Our DFT code then relaxed all but the semiconductor's middle in r²SCAN (PAW, 480 eV). A barrier joins r²SCAN's Fermi level to the bulk's HSE06 band edges through the electrostatic potential in that middle, with spin–orbit coupling in the valence edge. It and the interface energy are means of the cell's two interfaces. The interface energy is against the bulk semiconductor and the strained contact, whose strain energy is the learned potential's, at the chemical potentials given, which are in the middle of any range that is left free, and against the pure element for any added atoms. That with no reservoir has each cell at the potentials that favour it least, of those that the two crystals allow with the difference between the two mixed elements held as given. A relaxation has settled once its forces are under 0.12 eV/Å and the next step promises under 0.03 eV, or once they are under 0.35 eV/Å and two steps have gained under 0.03 eV.", "check_against_measurements": {"summary": "This method failed its comparison with measurements on such contacts. Against 47 published barriers of cleanly laid contacts on III–V crystals, nearly all pure metals and two on an antimony-covered face, it was 0.30 eV off (root mean square), and 0.19 eV too low on average. The difference between two contacts on one crystal was 0.22 eV off, which is worse than the 0.17 eV of predicting none, though the difference between two semiconductors under one metal did beat that. These compounds, the ordered alloys and interface energies are unchecked. So these values are this method's, and aren't known to be a real contact's.", "properties": {}}, "notes": ["every interface is clean and at 0 K; the search lets the outer 3 to 4 Å of each crystal mix, which for a reactive metal can take up most or all of the contact, as that may be only 11 Å thick", "the search is short and can miss the lowest arrangement, and the barriers have no image lowering or band bending", "the k-mesh is shifted to leave out the zone's centre, so states at a band's very edge aren't sampled; a negative barrier means that the Fermi level lies in the band, and its size is rough", "VASP supplied the band edges' small steps from the k-mesh to the true extrema, and the spin–orbit shift", "the two mixed elements' chemical potentials differ as the energies of formation of InP and GaP do, or as nearly as the contact allows", "InGaP₂ is an ordered crystal, which stands for the alloy with equal parts"], "caution": "Some of these results are doubtful; see the notes after them.", "electron_barrier_eV": 0.9, "hole_barrier_eV": 0.83, "hse06_band_gap_eV": 1.73, "interface_energy_J_per_m2": -0.07, "interface_energy_with_no_reservoir_J_per_m2": 0.37, "values_are": "means over the cells", "cells_without_a_result": 0, "barrier_standard_error_eV": 0.1, "barrier_standard_error_is": "from the 0.14 eV by which such a contact's cells usually scatter", "chemical_potentials_against_the_elements_eV": {"In": -0.35, "Ga": -0.64, "P": -0.35, "W": -0.56, "Rh": -0.19}, "cells": [{"contact_face": "(10-10)", "contact_strains_percent": [3.5, -2.2], "area_angstrom2": 96.1, "formula": "Ga24In24P54Rh67W16", "electron_barrier_eV": 0.96, "hole_barrier_eV": 0.78, "interface_energy_J_per_m2": -0.07, "rough_electron_barriers_at_the_semiconductors_upper_and_lower_faces_from_the_field_in_its_middle_eV": [0.81, 1.11], "k_mesh": [6, 2, 1], "largest_force_eV_per_angstrom": 0.116, "relaxation_settled": true, "thickest_mixed_layer_angstrom": 1.8, "contact_atoms": 83, "contact_atoms_over_3.6_angstrom_from_the_semiconductors": 34, "structure_from_the_learned_potential": {"lattice_angstrom": [[4.002, 4.002, 0.0], [-12.006, 12.006, 0.0], [7.22, -3.724, 35.817]], "species": ["W", "W", "Rh", "Rh", "Rh", "Rh", "W", "W", "Rh", "Rh", "Rh", "Rh", "Rh", "Rh", "Rh", "Rh", "P", "P", "Rh", "Rh", "Rh", "P", "Rh", "Rh", "Rh", "P", "P", "P", "Rh", "Rh", "Rh", "Rh", "In", "In", "In", "In", "In", "In", "P", "P", "P", "P", "P", "P", "Ga", "Ga", "Ga", "Ga", "Ga", "Ga", "P", "P", "P", "P", "P", "P", "In", "In", "In", "In", "In", "In", "P", "P", "P", "P", "P", "P", "Ga", "Ga", "Ga", "Ga", "Ga", "Ga", "P", "P", "P", "P", "P", "P", "In", "In", "In", "In", "In", "In", "P", "P", "P", "P", "P", "P", "Ga", "Ga", "Ga", "Ga", "Ga", "Ga", "P", "P", "P", "P", "P", "P", "In", "In", "In", "In", "In", "In", "P", "P", "P", "P", "P", "P", "Ga", "Ga", "Ga", "Ga", "Rh", "Ga", "P", "Rh", "Ga", "P", "P", "Rh", "P", "Rh", "P", "Rh", "Rh", "Rh", "Rh", "P", "Rh", "Rh", "Rh", "Rh", "Rh", "Rh", "Rh", "Rh", "Rh", "W", "W", "W", "Rh", "Rh", "Rh", "Rh", "W", "W", "W", "W", "W", "Rh", "Rh", "Rh", "Rh", "Rh", "Rh", "Rh", "Rh", "Rh", "Rh", "Rh", "Rh", "Rh", "Rh", "Rh", "Rh", "Rh", "Rh", "Rh", "Rh", "Rh", "Rh", "Rh", "Rh", "W", "W", "W", "W"], "cartesian_positions_angstrom": [[-1.779, 2.478, -14.915], [-7.786, 8.43, -14.862], [0.172, 4.466, -14.858], [-5.853, 10.463, -14.827], [-8.89, 13.416, -14.74], [-2.717, 7.437, -14.739], [-10.801, 11.478, -14.714], [-4.883, 5.392, -14.713], [-5.302, 7.928, -14.149], [2.695, 4.023, -14.129], [-6.334, 12.981, -13.963], [-3.304, 10.004, -13.955], [-2.3, 4.926, -13.907], [0.662, 2.003, -13.894], [-8.369, 10.893, -13.82], [-0.178, 6.899, -13.82], [-0.317, 4.664, -12.596], [-8.338, 8.836, -12.521], [-8.055, 14.444, -12.364], [-1.515, 2.745, -12.34], [-4.13, 6.401, -12.324], [-4.286, 8.827, -12.191], [-5.382, 10.904, -12.17], [-2.028, 8.29, -12.104], [-9.977, 12.36, -12.074], [-7.484, 12.257, -12.067], [-0.233, 0.775, -12.081], [-3.595, 4.245, -11.992], [1.633, 3.919, -11.687], [-6.394, 8.064, -11.67], [0.001, 6.263, -11.023], [-8.008, 10.397, -10.954], [-10.463, 10.476, -10.119], [-2.438, 6.479, -10.107], [-5.981, 6.018, -10.025], [-9.984, 13.99, -9.92], [-5.816, 9.66, -9.642], [2.119, 5.477, -9.612], [-0.148, 6.034, -8.501], [-8.113, 10.047, -8.484], [-4.082, 6.034, -8.283], [-8.054, 14.033, -8.251], [-3.848, 9.967, -8.242], [0.087, 1.953, -8.232], [-8.028, 8.05, -7.091], [-7.971, 11.972, -7.069], [-3.986, 3.979, -7.094], [-3.984, 7.986, -6.93], [0.014, -0.016, -6.907], [-0.061, 4.044, -7.085], [-5.992, 12.003, -5.732], [-9.952, 11.997, -5.695], [-1.952, 7.991, -5.702], [-6.037, 8.021, -5.716], [1.947, 4.014, -5.717], [-2.019, 3.999, -5.734], [-6.003, 10.005, -4.164], [-10.005, 10.005, -4.164], [-2.001, 6.003, -4.164], [-6.003, 6.003, -4.164], [-10.005, 14.007, -4.164], [-2.001, 2.001, -4.164], [-4.002, 10.005, -2.616], [-8.004, 10.005, -2.616], [0.0, 6.003, -2.616], [-4.002, 6.003, -2.616], [-8.004, 14.007, -2.616], [0.0, 2.001, -2.616], [-8.004, 8.004, -1.308], [-8.004, 12.006, -1.308], [-4.002, 4.002, -1.308], [-4.002, 8.004, -1.308], [0.0, 0.0, -1.308], [0.0, 4.002, -1.308], [-6.003, 12.006, 0.0], [-10.005, 12.006, 0.0], [-2.001, 8.004, 0.0], [-6.003, 8.004, 0.0], [2.001, 4.002, 0.0], [-2.001, 4.002, 0.0], [-6.003, 10.005, 1.549], [-10.005, 10.005, 1.549], [-2.001, 6.003, 1.549], [-6.003, 6.003, 1.549], [-10.005, 14.007, 1.549], [-2.001, 2.001, 1.549], [-4.002, 10.005, 3.098], [-8.004, 10.005, 3.098], [0.0, 6.003, 3.098], [-4.002, 6.003, 3.098], [-8.004, 14.007, 3.098], [0.0, 2.001, 3.098], [-8.004, 8.004, 4.406], [-8.004, 12.006, 4.406], [-4.002, 4.002, 4.406], [-4.002, 8.004, 4.406], [0.0, 0.0, 4.406], [0.0, 4.002, 4.406], [-6.008, 12.134, 5.72], [-10.011, 11.964, 5.693], [-2.006, 7.989, 5.757], [-6.001, 7.995, 5.756], [1.989, 3.925, 5.708], [-1.981, 3.973, 5.667], [-6.044, 10.105, 7.158], [-1.88, 1.966, 7.182], [-1.936, 5.92, 7.245], [-10.071, 13.898, 7.286], [-2.031, 9.983, 7.339], [-6.16, 14.102, 7.404], [0.133, 5.878, 8.719], [-3.931, 5.831, 8.763], [-7.98, 10.212, 8.763], [-4.121, 10.309, 8.865], [-0.077, 1.655, 8.916], [-8.213, 14.182, 8.985], [0.653, 3.696, 9.734], [-7.55, 8.319, 10.063], [-3.939, 3.943, 10.114], [-7.891, 12.113, 10.176], [3.086, 3.998, 10.521], [-3.145, 7.122, 10.629], [-4.506, 8.997, 10.624], [0.903, 5.777, 11.079], [-9.496, 13.702, 11.645], [-11.326, 11.384, 12.046], [-0.978, 5.046, 12.09], [-6.08, 8.187, 12.094], [-8.671, 8.743, 12.137], [-1.214, 7.393, 12.16], [-5.705, 5.819, 12.209], [-9.072, 11.247, 12.24], [-3.194, 5.238, 12.258], [-6.995, 13.135, 12.307], [0.652, 3.171, 12.342], [-1.145, 1.666, 12.376], [-4.075, 10.262, 12.408], [0.389, 5.678, 13.86], [-10.643, 12.81, 13.881], [-1.553, 3.652, 13.897], [-8.627, 14.704, 13.906], [-7.537, 9.756, 13.923], [-4.555, 6.771, 13.996], [-2.599, 8.698, 14.048], [-5.582, 11.72, 14.058], [-8.116, 12.219, 14.674], [-2.105, 6.22, 14.719], [-5.085, 9.243, 14.727], [-1.14, 1.171, 14.702], [-4.053, 4.197, 14.717], [-10.085, 10.291, 14.712], [-7.047, 7.267, 14.743], [0.936, 3.239, 14.872], [-5.571, 5.742, 16.291], [-8.563, 8.767, 16.252], [-11.595, 11.724, 16.276], [-2.606, 2.721, 16.277], [-3.587, 7.722, 16.369], [-6.611, 10.73, 16.328], [-9.593, 13.715, 16.334], [-0.602, 4.742, 16.312], [-6.082, 8.225, 17.111], [-9.108, 11.225, 17.086], [-0.119, 2.2, 17.063], [-3.107, 5.219, 17.091], [-4.066, 10.258, 17.067], [-7.079, 13.257, 17.072], [1.927, 4.231, 17.104], [-1.077, 7.247, 17.081], [-4.595, 6.709, 18.737], [-7.594, 9.732, 18.668], [-10.621, 12.703, 18.679], [-1.617, 3.72, 18.664], [-2.562, 8.74, 18.688], [-5.585, 11.761, 18.652], [-8.581, 14.748, 18.72], [0.426, 5.739, 18.671], [-5.041, 9.259, 19.427], [-8.127, 12.238, 19.49], [0.893, 3.177, 19.41], [-2.082, 6.25, 19.483], [-7.093, 7.215, 19.449], [-10.099, 10.248, 19.46], [-1.07, 1.248, 19.511], [-4.116, 4.217, 19.519]]}, "structure_relaxed_in_r2scan": {"lattice_angstrom": [[4.002, 4.002, 0.0], [-12.006, 12.006, 0.0], [7.25, -3.652, 35.762]], "species": ["W", "W", "Rh", "Rh", "Rh", "Rh", "W", "W", "Rh", "Rh", "Rh", "Rh", "Rh", "Rh", "Rh", "Rh", "P", "P", "Rh", "Rh", "Rh", "P", "Rh", "Rh", "Rh", "P", "P", "P", "Rh", "Rh", "Rh", "Rh", "In", "In", "In", "In", "In", "In", "P", "P", "P", "P", "P", "P", "Ga", "Ga", "Ga", "Ga", "Ga", "Ga", "P", "P", "P", "P", "P", "P", "In", "In", "In", "In", "In", "In", "P", "P", "P", "P", "P", "P", "Ga", "Ga", "Ga", "Ga", "Ga", "Ga", "P", "P", "P", "P", "P", "P", "In", "In", "In", "In", "In", "In", "P", "P", "P", "P", "P", "P", "Ga", "Ga", "Ga", "Ga", "Ga", "Ga", "P", "P", "P", "P", "P", "P", "In", "In", "In", "In", "In", "In", "P", "P", "P", "P", "P", "P", "Ga", "Ga", "Ga", "Ga", "Rh", "Ga", "P", "Rh", "Ga", "P", "P", "Rh", "P", "Rh", "P", "Rh", "Rh", "Rh", "Rh", "P", "Rh", "Rh", "Rh", "Rh", "Rh", "Rh", "Rh", "Rh", "Rh", "W", "W", "W", "Rh", "Rh", "Rh", "Rh", "W", "W", "W", "W", "W", "Rh", "Rh", "Rh", "Rh", "Rh", "Rh", "Rh", "Rh", "Rh", "Rh", "Rh", "Rh", "Rh", "Rh", "Rh", "Rh", "Rh", "Rh", "Rh", "Rh", "Rh", "Rh", "Rh", "Rh", "W", "W", "W", "W"], "cartesian_positions_angstrom": [[-1.824, 2.41, -14.893], [-7.802, 8.378, -14.842], [0.148, 4.445, -14.868], [-5.891, 10.407, -14.788], [-8.894, 13.403, -14.731], [-2.707, 7.342, -14.715], [-10.841, 11.446, -14.738], [-4.876, 5.348, -14.697], [-5.29, 7.875, -14.168], [2.673, 3.987, -14.124], [-6.356, 12.954, -14.001], [-3.324, 9.932, -14.014], [-2.315, 4.836, -13.887], [0.656, 1.975, -13.913], [-8.433, 10.881, -13.844], [-0.177, 6.869, -13.802], [-0.279, 4.667, -12.625], [-8.326, 8.931, -12.517], [-8.027, 14.414, -12.392], [-1.453, 2.742, -12.314], [-4.109, 6.407, -12.335], [-4.284, 8.835, -12.234], [-5.324, 10.985, -12.235], [-2.026, 8.293, -12.168], [-9.992, 12.381, -12.057], [-7.457, 12.219, -12.114], [-0.228, 0.72, -12.143], [-3.631, 4.236, -11.975], [1.647, 3.88, -11.687], [-6.382, 8.118, -11.7], [0.025, 6.24, -11.022], [-8.03, 10.432, -10.914], [-10.472, 10.474, -10.121], [-2.417, 6.454, -10.14], [-5.986, 6.04, -10.081], [-9.992, 14.009, -9.891], [-5.82, 9.705, -9.664], [2.116, 5.435, -9.613], [-0.158, 6.049, -8.496], [-8.107, 10.051, -8.442], [-4.078, 6.046, -8.311], [-8.045, 14.022, -8.236], [-3.837, 9.987, -8.26], [0.074, 1.955, -8.22], [-8.011, 8.056, -7.084], [-7.966, 11.965, -7.046], [-3.986, 3.994, -7.1], [-3.981, 7.997, -6.948], [0.005, -0.015, -6.897], [-0.059, 4.059, -7.093], [-5.983, 12.003, -5.722], [-9.96, 12.001, -5.69], [-1.956, 7.997, -5.707], [-6.022, 8.021, -5.714], [1.943, 4.013, -5.712], [-2.018, 4.004, -5.734], [-6.003, 10.005, -4.164], [-10.005, 10.005, -4.164], [-2.001, 6.003, -4.164], [-6.003, 6.003, -4.164], [-10.005, 14.007, -4.164], [-2.001, 2.001, -4.164], [-4.002, 10.005, -2.616], [-8.004, 10.005, -2.616], [0.0, 6.003, -2.616], [-4.002, 6.003, -2.616], [-8.004, 14.007, -2.616], [0.0, 2.001, -2.616], [-8.004, 8.004, -1.308], [-8.004, 12.006, -1.308], [-4.002, 4.002, -1.308], [-4.002, 8.004, -1.308], [0.0, 0.0, -1.308], [0.0, 4.002, -1.308], [-6.003, 12.006, 0.0], [-10.005, 12.006, 0.0], [-2.001, 8.004, 0.0], [-6.003, 8.004, 0.0], [2.001, 4.002, 0.0], [-2.001, 4.002, 0.0], [-6.003, 10.005, 1.549], [-10.005, 10.005, 1.549], [-2.001, 6.003, 1.549], [-6.003, 6.003, 1.549], [-10.005, 14.007, 1.549], [-2.001, 2.001, 1.549], [-4.002, 10.005, 3.098], [-8.004, 10.005, 3.098], [0.0, 6.003, 3.098], [-4.002, 6.003, 3.098], [-8.004, 14.007, 3.098], [0.0, 2.001, 3.098], [-8.004, 8.004, 4.406], [-8.004, 12.006, 4.406], [-4.002, 4.002, 4.406], [-4.002, 8.004, 4.406], [0.0, 0.0, 4.406], [0.0, 4.002, 4.406], [-6.012, 12.123, 5.732], [-10.014, 11.948, 5.694], [-2.002, 7.988, 5.754], [-6.002, 7.979, 5.756], [1.987, 3.906, 5.711], [-1.98, 3.962, 5.664], [-6.048, 10.084, 7.159], [-1.888, 1.954, 7.176], [-1.949, 5.913, 7.238], [-10.073, 13.868, 7.302], [-2.031, 9.971, 7.349], [-6.168, 14.091, 7.426], [0.127, 5.87, 8.712], [-3.921, 5.826, 8.78], [-7.972, 10.182, 8.776], [-4.13, 10.265, 8.885], [-0.099, 1.66, 8.931], [-8.227, 14.159, 9.0], [0.696, 3.68, 9.69], [-7.59, 8.27, 10.074], [-3.922, 3.922, 10.123], [-7.879, 12.085, 10.202], [3.064, 4.035, 10.556], [-3.131, 7.133, 10.633], [-4.491, 8.99, 10.685], [0.839, 5.739, 11.059], [-9.461, 13.694, 11.681], [-11.3, 11.424, 12.059], [-1.024, 5.141, 12.126], [-6.123, 8.198, 12.078], [-8.667, 8.793, 12.202], [-1.217, 7.457, 12.185], [-5.701, 5.864, 12.226], [-9.057, 11.27, 12.263], [-3.22, 5.289, 12.287], [-6.978, 13.176, 12.331], [0.647, 3.139, 12.321], [-1.203, 1.683, 12.377], [-4.09, 10.316, 12.412], [0.401, 5.672, 13.855], [-10.621, 12.856, 13.871], [-1.533, 3.67, 13.86], [-8.62, 14.746, 13.896], [-7.539, 9.789, 13.956], [-4.575, 6.792, 14.016], [-2.586, 8.747, 14.058], [-5.568, 11.759, 14.084], [-8.099, 12.25, 14.641], [-2.112, 6.254, 14.684], [-5.071, 9.267, 14.711], [-1.13, 1.222, 14.689], [-4.026, 4.194, 14.688], [-10.098, 10.348, 14.682], [-7.046, 7.286, 14.719], [0.953, 3.267, 14.856], [-5.565, 5.754, 16.284], [-8.559, 8.787, 16.25], [-11.587, 11.753, 16.279], [-2.598, 2.741, 16.277], [-3.573, 7.738, 16.338], [-6.604, 10.749, 16.309], [-9.579, 13.741, 16.296], [-0.593, 4.766, 16.275], [-6.068, 8.252, 17.062], [-9.1, 11.249, 17.05], [-0.084, 2.248, 17.031], [-3.098, 5.237, 17.06], [-4.067, 10.274, 17.025], [-7.072, 13.274, 17.034], [1.925, 4.244, 17.058], [-1.065, 7.266, 17.053], [-4.58, 6.753, 18.707], [-7.567, 9.765, 18.632], [-10.61, 12.738, 18.655], [-1.601, 3.746, 18.659], [-2.56, 8.758, 18.666], [-5.598, 11.765, 18.632], [-8.583, 14.764, 18.682], [0.43, 5.743, 18.65], [-5.042, 9.293, 19.379], [-8.117, 12.258, 19.457], [0.907, 3.207, 19.38], [-2.064, 6.275, 19.44], [-7.09, 7.244, 19.391], [-10.095, 10.274, 19.379], [-1.056, 1.262, 19.453], [-4.114, 4.247, 19.456]]}}, {"contact_face": "(10-10)", "contact_strains_percent": [5.5, -4.0], "area_angstrom2": 96.1, "formula": "Ga26In24P54Rh66W16", "electron_barrier_eV": 0.85, "hole_barrier_eV": 0.89, "interface_energy_J_per_m2": -0.06, "rough_electron_barriers_at_the_semiconductors_upper_and_lower_faces_from_the_field_in_its_middle_eV": [0.91, 0.79], "k_mesh": [4, 4, 1], "largest_force_eV_per_angstrom": 0.029, "relaxation_settled": true, "thickest_mixed_layer_angstrom": 2.7, "contact_atoms": 82, "contact_atoms_over_3.6_angstrom_from_the_semiconductors": 35, "structure_from_the_learned_potential": {"lattice_angstrom": [[4.002, 8.004, 0.0], [-8.004, 8.004, 0.0], [0.867, -6.855, 35.641]], "species": ["W", "Rh", "Rh", "Rh", "W", "Rh", "W", "W", "Rh", "Rh", "Rh", "Rh", "Rh", "Rh", "Rh", "Rh", "P", "Rh", "Rh", "Rh", "Rh", "Rh", "Rh", "Rh", "P", "P", "P", "P", "P", "Ga", "In", "Rh", "Rh", "In", "In", "In", "In", "In", "P", "P", "P", "P", "P", "P", "Ga", "Ga", "Ga", "Ga", "Ga", "Ga", "P", "P", "P", "P", "P", "P", "In", "In", "In", "In", "In", "In", "P", "P", "P", "P", "P", "P", "Ga", "Ga", "Ga", "Ga", "Ga", "Ga", "P", "P", "P", "P", "P", "P", "In", "In", "In", "In", "In", "In", "P", "P", "P", "P", "P", "P", "Ga", "Ga", "Ga", "Ga", "Ga", "Ga", "P", "P", "P", "P", "P", "P", "In", "In", "In", "In", "In", "In", "P", "P", "P", "P", "P", "P", "Ga", "Ga", "Ga", "Ga", "Ga", "Rh", "Rh", "Ga", "P", "Ga", "P", "P", "P", "Rh", "P", "Rh", "Rh", "Rh", "Rh", "Rh", "Rh", "P", "Rh", "Rh", "Rh", "Rh", "Rh", "Rh", "Rh", "Rh", "W", "W", "W", "Rh", "Rh", "Rh", "Rh", "W", "Rh", "Rh", "Rh", "Rh", "W", "W", "W", "W", "Rh", "Rh", "Rh", "Rh", "Rh", "Rh", "Rh", "Rh", "Rh", "Rh", "Rh", "Rh", "Rh", "Rh", "Rh", "Rh", "W", "W", "W", "W", "Rh", "Rh", "Rh", "Rh"], "cartesian_positions_angstrom": [[-5.009, 9.164, -14.798], [-2.434, 8.086, -14.717], [2.533, 6.1, -14.652], [-0.478, 12.156, -14.638], [0.05, 7.14, -14.673], [0.582, 2.151, -14.641], [-1.947, 3.145, -14.604], [-3.009, 13.083, -14.598], [-7.168, 7.578, -14.004], [2.362, 8.646, -13.967], [-0.141, 9.624, -13.912], [-4.679, 6.704, -13.852], [-2.729, 10.574, -13.774], [-5.224, 11.627, -13.757], [-2.224, 5.612, -13.678], [0.238, 4.613, -13.664], [-3.759, 8.619, -12.709], [1.235, 6.85, -12.285], [-5.985, 9.404, -12.231], [-1.742, 12.64, -12.212], [-4.227, 13.884, -12.166], [-0.64, 2.394, -12.174], [-3.162, 3.538, -12.122], [-1.522, 8.077, -12.095], [-0.139, 0.161, -12.056], [-1.179, 10.452, -11.978], [-0.748, 5.923, -11.877], [-3.755, 5.743, -11.875], [1.334, 3.619, -11.844], [1.171, 9.099, -11.595], [-3.949, 11.409, -11.094], [-4.112, 7.639, -10.682], [-2.056, 5.775, -10.005], [-2.228, 14.1, -10.007], [1.928, 5.896, -9.909], [-1.861, 3.081, -9.736], [-6.07, 9.392, -9.598], [-1.848, 8.97, -9.613], [-3.899, 10.077, -8.396], [-3.906, 6.035, -8.496], [-0.208, 5.913, -8.478], [0.131, 9.94, -8.353], [-4.08, 14.05, -8.275], [-0.047, 2.03, -8.231], [-4.057, 3.995, -7.106], [-3.968, 7.935, -7.034], [-3.962, 12.056, -6.99], [-0.073, 0.01, -6.954], [0.03, 4.062, -6.99], [0.04, 7.909, -7.078], [-1.983, 12.015, -5.709], [-5.994, 8.011, -5.742], [-5.974, 12.012, -5.706], [1.961, 7.979, -5.676], [-2.031, 4.005, -5.743], [-1.969, 8.009, -5.732], [-2.001, 10.005, -4.164], [-6.003, 6.003, -4.164], [-6.003, 10.005, -4.164], [2.001, 6.003, -4.164], [-2.001, 2.001, -4.164], [-2.001, 6.003, -4.164], [0.0, 10.005, -2.616], [-4.002, 6.003, -2.616], [-4.002, 10.005, -2.616], [-4.002, 14.007, -2.616], [0.0, 2.001, -2.616], [0.0, 6.003, -2.616], [-4.002, 4.002, -1.308], [-4.002, 8.004, -1.308], [-4.002, 12.006, -1.308], [0.0, 0.0, -1.308], [0.0, 4.002, -1.308], [0.0, 8.004, -1.308], [-2.001, 12.006, 0.0], [-6.003, 8.004, 0.0], [-6.003, 12.006, 0.0], [2.001, 8.004, 0.0], [-2.001, 4.002, 0.0], [-2.001, 8.004, 0.0], [-2.001, 10.005, 1.549], [-6.003, 6.003, 1.549], [-6.003, 10.005, 1.549], [2.001, 6.003, 1.549], [-2.001, 2.001, 1.549], [-2.001, 6.003, 1.549], [0.0, 10.005, 3.098], [-4.002, 6.003, 3.098], [-4.002, 10.005, 3.098], [-4.002, 14.007, 3.098], [0.0, 2.001, 3.098], [0.0, 6.003, 3.098], [-4.002, 4.002, 4.406], [-4.002, 8.004, 4.406], [-4.002, 12.006, 4.406], [0.0, 0.0, 4.406], [0.0, 4.002, 4.406], [0.0, 8.004, 4.406], [-2.004, 12.074, 5.755], [-6.006, 7.963, 5.719], [-6.017, 11.942, 5.74], [1.984, 7.902, 5.692], [-1.984, 4.055, 5.686], [-1.979, 8.052, 5.699], [1.936, 9.991, 7.088], [-1.854, 6.066, 7.242], [-2.045, 10.05, 7.262], [-6.118, 9.922, 7.305], [2.112, 5.907, 7.325], [-6.007, 6.049, 7.408], [-3.832, 6.236, 8.764], [-0.232, 1.499, 8.753], [-4.07, 9.988, 8.806], [0.01, 10.268, 8.758], [0.097, 6.045, 8.871], [-3.998, 14.083, 9.034], [0.705, 8.156, 9.642], [-0.598, 3.334, 10.033], [-4.053, 11.985, 10.072], [-3.509, 4.362, 10.088], [-3.672, 8.147, 10.284], [3.174, 7.879, 10.46], [0.028, 5.321, 11.132], [-6.725, 8.576, 11.478], [-5.979, 12.1, 11.501], [-0.158, 10.202, 11.592], [-2.635, 11.419, 11.981], [-4.894, 6.848, 11.985], [-1.413, 1.519, 12.022], [-2.084, 3.678, 12.041], [-1.445, 6.841, 12.067], [0.693, 7.858, 12.09], [-2.21, 8.953, 12.159], [-3.121, 14.021, 12.281], [-4.868, 10.015, 12.26], [-0.653, 12.62, 12.28], [0.51, 2.752, 12.426], [2.692, 6.768, 12.674], [1.759, 4.852, 13.692], [-3.32, 6.697, 13.712], [-0.87, 5.64, 13.875], [-5.777, 7.854, 13.901], [-3.784, 11.842, 13.924], [-0.361, 0.668, 13.955], [1.184, 9.797, 13.948], [-1.354, 10.716, 14.024], [-1.045, 8.212, 14.644], [-6.041, 10.317, 14.674], [-3.104, 4.269, 14.689], [-3.566, 9.253, 14.645], [-1.58, 13.31, 14.737], [1.404, 7.255, 14.757], [-0.56, 3.222, 14.781], [-4.012, 14.255, 14.852], [-2.081, 6.256, 16.214], [-0.064, 10.268, 16.29], [-5.129, 12.29, 16.252], [-7.035, 8.282, 16.293], [0.402, 5.256, 16.239], [2.421, 9.258, 16.251], [-2.612, 11.283, 16.232], [-4.546, 7.29, 16.198], [0.163, 7.735, 17.064], [-1.849, 3.749, 17.074], [-2.836, 13.757, 17.119], [-4.822, 9.766, 17.03], [2.69, 6.792, 17.106], [0.682, 2.794, 17.087], [-4.318, 4.804, 17.061], [-2.302, 8.783, 16.996], [1.677, 4.8, 18.659], [-0.304, 0.788, 18.614], [-1.347, 10.8, 18.594], [-3.311, 6.8, 18.604], [-0.849, 5.737, 18.618], [1.165, 9.753, 18.615], [-3.86, 11.769, 18.644], [-5.83, 7.75, 18.646], [1.396, 7.265, 19.484], [-0.572, 3.271, 19.467], [-1.571, 13.284, 19.522], [-3.563, 9.274, 19.411], [-4.086, 14.282, 19.495], [-6.075, 10.277, 19.378], [-3.085, 4.292, 19.436], [-1.064, 8.259, 19.348]]}, "structure_relaxed_in_r2scan": {"lattice_angstrom": [[4.002, 8.004, 0.0], [-8.004, 8.004, 0.0], [0.881, -6.844, 35.574]], "species": ["W", "Rh", "Rh", "Rh", "W", "Rh", "W", "W", "Rh", "Rh", "Rh", "Rh", "Rh", "Rh", "Rh", "Rh", "P", "Rh", "Rh", "Rh", "Rh", "Rh", "Rh", "Rh", "P", "P", "P", "P", "P", "Ga", "In", "Rh", "Rh", "In", "In", "In", "In", "In", "P", "P", "P", "P", "P", "P", "Ga", "Ga", "Ga", "Ga", "Ga", "Ga", "P", "P", "P", "P", "P", "P", "In", "In", "In", "In", "In", "In", "P", "P", "P", "P", "P", "P", "Ga", "Ga", "Ga", "Ga", "Ga", "Ga", "P", "P", "P", "P", "P", "P", "In", "In", "In", "In", "In", "In", "P", "P", "P", "P", "P", "P", "Ga", "Ga", "Ga", "Ga", "Ga", "Ga", "P", "P", "P", "P", "P", "P", "In", "In", "In", "In", "In", "In", "P", "P", "P", "P", "P", "P", "Ga", "Ga", "Ga", "Ga", "Ga", "Rh", "Rh", "Ga", "P", "Ga", "P", "P", "P", "Rh", "P", "Rh", "Rh", "Rh", "Rh", "Rh", "Rh", "P", "Rh", "Rh", "Rh", "Rh", "Rh", "Rh", "Rh", "Rh", "W", "W", "W", "Rh", "Rh", "Rh", "Rh", "W", "Rh", "Rh", "Rh", "Rh", "W", "W", "W", "W", "Rh", "Rh", "Rh", "Rh", "Rh", "Rh", "Rh", "Rh", "Rh", "Rh", "Rh", "Rh", "Rh", "Rh", "Rh", "Rh", "W", "W", "W", "W", "Rh", "Rh", "Rh", "Rh"], "cartesian_positions_angstrom": [[-5.023, 9.148, -14.745], [-2.47, 8.074, -14.682], [2.51, 6.074, -14.623], [-0.476, 12.163, -14.622], [0.042, 7.173, -14.632], [0.578, 2.19, -14.618], [-1.94, 3.138, -14.56], [-3.017, 13.107, -14.542], [-7.191, 7.623, -13.895], [2.336, 8.656, -13.997], [-0.128, 9.63, -13.88], [-4.718, 6.668, -13.78], [-2.756, 10.569, -13.746], [-5.264, 11.607, -13.709], [-2.215, 5.592, -13.649], [0.268, 4.646, -13.568], [-3.746, 8.521, -12.643], [1.278, 7.043, -12.215], [-5.858, 9.409, -12.178], [-1.736, 12.59, -12.156], [-4.243, 13.776, -12.223], [-0.604, 2.314, -12.184], [-3.142, 3.455, -12.084], [-1.528, 8.126, -12.063], [-0.484, 0.048, -12.058], [-1.162, 10.42, -12.004], [-0.69, 6.004, -11.877], [-3.717, 5.619, -11.913], [1.286, 3.536, -11.765], [0.987, 9.12, -10.932], [-3.974, 11.319, -11.123], [-4.324, 7.347, -10.632], [-1.986, 5.939, -9.942], [-2.545, 14.131, -10.096], [1.869, 5.763, -9.956], [-1.498, 3.327, -9.871], [-6.078, 9.294, -9.542], [-2.007, 8.75, -9.518], [-3.919, 10.116, -8.403], [-3.86, 6.15, -8.526], [-0.185, 5.882, -8.421], [0.155, 9.784, -8.543], [-4.189, 14.024, -8.224], [-0.045, 2.032, -8.176], [-4.005, 4.0, -7.262], [-3.997, 7.953, -6.982], [-3.93, 12.037, -6.97], [-0.123, 0.002, -6.939], [0.043, 4.04, -6.92], [0.042, 7.896, -7.085], [-1.913, 12.004, -5.754], [-6.04, 8.012, -5.735], [-5.944, 12.011, -5.682], [1.931, 7.984, -5.658], [-2.05, 4.0, -5.761], [-1.969, 8.014, -5.728], [-2.001, 10.005, -4.164], [-6.003, 6.003, -4.164], [-6.003, 10.005, -4.164], [2.001, 6.003, -4.164], [-2.001, 2.001, -4.164], [-2.001, 6.003, -4.164], [0.0, 10.005, -2.616], [-4.002, 6.003, -2.616], [-4.002, 10.005, -2.616], [-4.002, 14.007, -2.616], [0.0, 2.001, -2.616], [0.0, 6.003, -2.616], [-4.002, 4.002, -1.308], [-4.002, 8.004, -1.308], [-4.002, 12.006, -1.308], [0.0, 0.0, -1.308], [0.0, 4.002, -1.308], [0.0, 8.004, -1.308], [-2.001, 12.006, 0.0], [-6.003, 8.004, 0.0], [-6.003, 12.006, 0.0], [2.001, 8.004, 0.0], [-2.001, 4.002, 0.0], [-2.001, 8.004, 0.0], [-2.001, 10.005, 1.549], [-6.003, 6.003, 1.549], [-6.003, 10.005, 1.549], [2.001, 6.003, 1.549], [-2.001, 2.001, 1.549], [-2.001, 6.003, 1.549], [0.0, 10.005, 3.098], [-4.002, 6.003, 3.098], [-4.002, 10.005, 3.098], [-4.002, 14.007, 3.098], [0.0, 2.001, 3.098], [0.0, 6.003, 3.098], [-4.002, 4.002, 4.406], [-4.002, 8.004, 4.406], [-4.002, 12.006, 4.406], [0.0, 0.0, 4.406], [0.0, 4.002, 4.406], [0.0, 8.004, 4.406], [-2.006, 12.073, 5.751], [-6.004, 7.98, 5.72], [-6.018, 11.948, 5.736], [1.982, 7.919, 5.689], [-1.984, 4.06, 5.683], [-1.978, 8.038, 5.7], [1.951, 9.999, 7.094], [-1.844, 6.057, 7.257], [-2.061, 10.04, 7.249], [-6.12, 9.938, 7.319], [2.103, 5.921, 7.31], [-6.001, 6.057, 7.392], [-3.827, 6.216, 8.774], [-0.224, 1.567, 8.784], [-4.067, 10.02, 8.817], [-0.003, 10.239, 8.744], [0.111, 6.009, 8.899], [-3.999, 14.128, 8.99], [0.661, 8.146, 9.678], [-0.605, 3.455, 10.003], [-4.018, 12.05, 10.052], [-3.55, 4.304, 10.086], [-3.675, 8.137, 10.27], [3.161, 7.928, 10.474], [0.137, 5.32, 11.257], [-6.711, 8.56, 11.505], [-5.846, 12.019, 11.566], [-0.203, 10.216, 11.646], [-2.652, 11.351, 12.004], [-4.911, 6.84, 11.982], [-1.465, 1.546, 12.018], [-2.05, 3.729, 12.045], [-1.455, 6.807, 12.06], [0.609, 7.894, 12.13], [-2.248, 8.909, 12.201], [-3.12, 14.023, 12.338], [-4.842, 9.972, 12.308], [-0.676, 12.605, 12.292], [0.504, 2.733, 12.386], [2.632, 6.766, 12.635], [1.772, 4.876, 13.694], [-3.344, 6.714, 13.703], [-0.915, 5.635, 13.88], [-5.796, 7.847, 13.911], [-3.786, 11.849, 13.934], [-0.388, 0.654, 13.906], [1.193, 9.846, 13.916], [-1.384, 10.702, 14.032], [-1.04, 8.224, 14.66], [-6.081, 10.318, 14.67], [-3.126, 4.282, 14.68], [-3.592, 9.248, 14.651], [-1.579, 13.304, 14.742], [1.406, 7.29, 14.759], [-0.553, 3.222, 14.775], [-4.029, 14.261, 14.835], [-2.103, 6.268, 16.2], [-0.069, 10.258, 16.273], [-5.14, 12.293, 16.25], [-7.06, 8.293, 16.274], [0.402, 5.259, 16.212], [2.427, 9.274, 16.228], [-2.619, 11.29, 16.229], [-4.556, 7.291, 16.195], [0.151, 7.722, 17.049], [-1.863, 3.754, 17.047], [-2.854, 13.756, 17.097], [-4.834, 9.763, 17.017], [2.696, 6.81, 17.096], [0.672, 2.806, 17.072], [-4.337, 4.796, 17.053], [-2.304, 8.795, 16.987], [1.688, 4.818, 18.647], [-0.31, 0.8, 18.61], [-1.334, 10.786, 18.598], [-3.31, 6.815, 18.588], [-0.849, 5.724, 18.594], [1.15, 9.754, 18.601], [-3.866, 11.757, 18.63], [-5.836, 7.755, 18.615], [1.409, 7.274, 19.464], [-0.566, 3.275, 19.459], [-1.556, 13.298, 19.494], [-3.549, 9.28, 19.414], [-4.057, 14.292, 19.492], [-6.09, 10.277, 19.335], [-3.08, 4.299, 19.422], [-1.067, 8.24, 19.364]]}}], "notes_on_the_results": {"notes": ["in cells 1 and 2 the two interfaces together are rich in the semiconductor's anions, as the search could choose among a face's endings and add atoms; a real contact with fewer to draw on could have another barrier", "in all of its cells the two crystals have mixed, so the interface isn't abrupt: the barrier there is that of the mixed layer found, and not of the contact's own crystal and face, and the interface energy includes the heat of that reaction, as far as this thin cell and short search let it go", "the search could add or remove atoms at the chemical potentials given, as if from a reservoir, and the interface energy includes what that gained; had the two crystals been their only source, with pure elements left over or the alloy's proportions shifted, the same cells would give 0.37 J/m², or less if those elements reacted in turn", "along (001) this ordered alloy is a stack of pure planes, and the search tried only three of each face's four endings, so which parent compound's layer meets the contact, and a surplus of up to a plane, may come from that limit or from only a slight preference"]}, "run_times": ["structure search with the learned potential PET-MAD, 4 runs (157 to 186 atoms): 794 to 1,282 s each on 16 vCPUs (AMD EPYC).", "r²SCAN relaxation in our DFT code, 2 runs (185 to 186 atoms): 324 to 1,000 s each on 16 vCPUs (AMD EPYC).", "r²SCAN single point in our DFT code (185 atoms): 384 s on 60 vCPUs (AMD EPYC).", "r²SCAN single point in our DFT code (186 atoms): 192 s on 60 vCPUs (Intel Xeon)."]}